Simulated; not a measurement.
{"formula": "ZnCN2", "space_group": "I-42d", "property": "point defect", "of": {"defect": "Cu on Zn's site"}, "method": {"name": "HSE06 supercell at one k-point, with the atoms relaxed from where r²SCAN left them after a search in PBEsol, and corrected for its size, with r²SCAN's changes of energy in a larger supercell of 160 atoms", "program": "VASP 6.6.1, with our DFT code for the band gap and the permittivities, and pydefect 0.10.1 for the correction", "known_error": "Only two deep acceptors' levels were checked, which were 0.06 and 0.13 eV deeper than measured; those tests had no larger supercell and no relaxation in the hybrid."}, "notes": ["Charges from +1 to −3 were calculated, in a supercell of 64 atoms whose images lie 10.3 Å apart. There, at one mean-value k-point, away from Γ, VASP relaxed 20 defect structures with PBEsol, and then, with r²SCAN, the best at each charge that the defect held. A relaxation stops, often at its first step in the second functional, once it is predicted to gain under 4 meV more in the first or 8 meV in the second, and that gain is counted. One that runs out of steps may have up to 50 meV left. The size correction (after Kumagai and Oba) uses a static permittivity of 5.7 to 8.7 by axis.", "Where Cu has a partly filled d or f shell, its levels are less sure, since its starting structures and spins are r²SCAN's, and a hybrid too can misplace such a shell.", "Each charge's spin was chosen in PBEsol, at a k-point that splits degenerate levels, so a higher one may be the true one. Only the nearest neighbours are listed, so longer bonds may be left out.", "The remaining notes are on the crystal's structure and ground state.", "The gap in r²SCAN is typically 20 to 30% too narrow, by our tests."], "caution": "Some of these results are doubtful; see the notes after them.", "structure": {"cell": {"a": 8.786, "c": 5.411}, "sites": [["Zn", "8d", 0.0464, 0.25, 0.125], ["C", "8d", 0.5685, 0.25, 0.125], ["N", "16e", 0.0723, 0.6912, 0.4202]], "relaxed_in": "r²SCAN", "starting_structure": "a measured one from the Crystallography Open Database"}, "values": {"host_band_gap_eV": 4.92, "stable_charges": [1, 0, -1], "transition_levels": [{"charges": "+1/0", "above_valence_band_eV": 0.06, "below_conduction_band_eV": 4.86}, {"charges": "0/-1", "above_valence_band_eV": 2.25, "below_conduction_band_eV": 2.67}], "capture_of_a_carrier": {"charge_before": 0, "captures": "electron", "zero_phonon_line_eV": 2.67, "relaxation_energy_eV": 0.6, "mean_phonon_energy_meV": 120, "huang_rhys_factor": 5.0, "classical_barrier_to_nonradiative_capture_eV": 1.79, "emission_peak_if_radiative_eV": 2.07, "emission_width_at_300_K_eV": 0.64}}, "ground_state": {"method": "r²SCAN", "program": "our DFT code", "energy_above_hull_meV_per_atom": 0, "magnetic_order": "none"}, "notes_on_the_results": {"notes": ["VASP then relaxed the perfect cell and five of the defect's structures in HSE06, on the same lattice. The perfect cell's atoms moved by up to 0.01 Å, which gained 0.06 eV, and the defect's structures were given the same moves beforehand. The valence-band top is the perfect cell's highest level, moved by r²SCAN's step from its k-point to the true top. The gap of 4.92 eV is HSE06's by our DFT code on r²SCAN's structure, plus the 0.02 eV by which relaxing widened it at the cell's k-point.", "With r²SCAN, VASP also relaxed the states that are stable or nearly so in a larger supercell, of 160 atoms whose images lie 13.6 Å apart, and corrected them likewise. That changed their energies by −0.07 eV at +1, −0.01 eV at 0, 0.00 eV at −1 and +0.62 eV at −3. HSE06 wasn't run in that cell, and its energies at those charges are given the same changes.", "As the Fermi level rises through the gap, the defect's charge goes from +1 to 0, then −1. (+1/0) lies 0.06 eV above the valence-band top and 4.86 eV below the conduction-band bottom. (0/−1) lies 2.25 eV above the valence-band top and 2.67 eV below the conduction-band bottom.", "Counting from the valence-band top, the study from r²SCAN's energies, in HSE06's gap of 4.90 eV on r²SCAN's structure, has (+1/0) at 0.58 eV; (0/−1) at 2.21 eV.", "At a charge of −1, it has 4 N at 2.01 to 2.12 Å, where Zn had 4 N at 1.98 to 2.03 Å. At a charge of 0, with one unpaired electron and 71% of the atoms' spin on one Cu, it has 4 N at 1.94 to 2.06 Å, where Zn had 4 N at 1.98 to 2.03 Å. At a charge of +1, with two unpaired electrons and 39% of the atoms' spin on one Cu, it has 4 N at 1.92 to 1.99 Å, where Zn had 4 N at 1.98 to 2.03 Å.", "The defect's own relaxation in HSE06 gained 0.02 eV at +1, 0.01 eV at 0 and 0.01 eV at −1.", "At a charge of 0 the defect can capture an electron from the conduction-band bottom, which frees 2.67 eV. The atoms then move, by 1.6 amu^½ Å in mass-weighted distance, and give 0.60 eV to phonons, so the emission peaks at 2.07 eV. Of that relaxation, 0.30 eV is the correction for the cell's size, mostly for the ions' polarisation beyond it. The motion and its forces are only those within the cell. By the forces that set off that motion, the phonons' mean energy is 120 meV, and so the Huang–Rhys factor is 5.0. That makes the band 0.63 eV wide at half its height in the cold, and 0.64 eV at 300 K. The two states' parabolas cross 1.8 eV up, which is the classical barrier to capture without light. Any error in HSE06's gap passes into these energies. Stiff modes rule the phonons' mean energy, so the Huang–Rhys factor is a lower bound. In our one test, HSE06 put the emission of C in GaN 0.6 eV too low.", "These further numbers aren't settled. A state at a charge of −3 isn't counted, since in the hybrid even the atoms far from the defect moved a long way. A state at a charge of −2 isn't counted, since a carrier is held only weakly or loosely, and a distortion that wasn't calculated might trap it. If they are counted, then by HSE06's own states, at +1, 0, −1, −2 and −3, the uncounted state at a charge of −3 misses being stable by 0.31 eV, and the uncounted state at a charge of −2 misses being stable by 0.31 eV.", "The level (+1/0) lies so near the valence-band top that the charge +1 may not be stable. HSE06 often makes so wide a gap too narrow, by a few tenths of an eV or, in the widest, by over 2 eV, so levels may lie further from one edge or both than is given, and one just inside the true gap may be missed.", "The remaining notes are on the crystal's structure and ground state.", "Learned potentials relaxed some other structures of this formula and put them higher, and DFT didn't calculate them, so one may still be lower."]}, "run_times": {"this_property": ["Our DFT code, r²SCAN single point (16 atoms, 45 k-points): 4 s on 4 vCPUs (AMD EPYC).", "Our DFT code, HSE06 single point with band energies (16 atoms, 45 k-points, bands at 4 k-points): 52 s on 16 vCPUs (AMD EPYC).", "Our DFT code, r²SCAN single point with band energies (16 atoms, 6×6×6 k-mesh, bands at 4 k-points): 13 s on 4 vCPUs (AMD EPYC).", "Our DFT code, r²SCAN DFPT Γ-point phonons, permittivity and Born charges with their ground state (16 atoms, 45 k-points, further k-points of its own for the field's response): 22 s on 16 vCPUs (AMD EPYC).", "pydefect, finite-size charge corrections, 39 runs: 2 to 3 s each on 4 vCPUs, summing to 94 s.", "Its runs, timed or not, include those on the perfect crystal, and the semilocal search for the defect's structures."]}}